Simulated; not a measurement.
{"formula": "Rb2Cd2(SO4)3", "space_group": "P2_13", "property": "elastic stiffness", "method": {"name": "r²SCAN, from the stresses under strains of about 1% with the atoms relaxed, at 0 K", "program": "dft", "known_error": "In our tests of r²SCAN on semiconductors and insulators without moments, the bulk modulus was typically 6% from the measured one (167 crystals), and the shear modulus 4%, mostly too high (57)."}, "notes": ["The constants are the independent ones, in Voigt's notation.", "The first three moduli are a polycrystal's, as Hill's means of Reuss's and Voigt's bounds, and they give the sound speeds and the Debye temperature. The hydrostatic bulk modulus is a single crystal's, in the limit of zero pressure. The minimum conductivity is Cahill's estimate of what vibrations alone would carry in the same solid fully disordered, at high temperature, and isn't the crystal's.", "An elastically stable crystal can still have unstable vibrations.", "The remaining notes are on the crystal's structure and ground state.", "The gap in r²SCAN is typically 20 to 30% too narrow, by our tests."], "structure": {"cell": {"a": 10.402}, "sites": [["Rb", "4a", 0.0653, 0.0653, 0.0653], ["Rb", "4a", 0.3047, 0.3047, 0.3047], ["Cd", "4a", 0.5836, 0.5836, 0.5836], ["Cd", "4a", 0.8356, 0.8356, 0.8356], ["S", "12b", 0.0242, 0.7364, 0.1267], ["O", "12b", 0.0075, 0.599, 0.156], ["O", "12b", -0.0037, 0.8115, 0.2449], ["O", "12b", 0.0259, 0.9344, 0.78], ["O", "12b", 0.0827, 0.1579, 0.7614]], "relaxed_in": "r²SCAN", "starting_structure": "a measured one from the Crystallography Open Database"}, "values": {"bulk_modulus_GPa": 37.3, "shear_modulus_GPa": 22.2, "young_modulus_GPa": 55.6, "poisson_ratio": 0.25, "elastically_stable": true, "elastic_constants_GPa": {"C11": 71.0, "C12": 20.5, "C44": 20.4}, "density_g_per_cm3": 4.04, "hydrostatic_bulk_modulus_GPa": 37.3, "bulk_modulus_bounds_GPa": [37.3, 37.3], "shear_modulus_bounds_GPa": [22.1, 22.3], "universal_anisotropy_index": 0.06, "bulk_over_shear_modulus": 1.68, "young_moduli_along_x_y_z_GPa": [61.8, 61.8, 61.8], "linear_compressibilities_along_x_y_z_per_TPa": [8.93, 8.93, 8.93], "longitudinal_sound_speed_km_per_s": 4.07, "transverse_sound_speed_km_per_s": 2.35, "mean_sound_speed_km_per_s": 2.6, "debye_temperature_K": 316, "minimum_lattice_thermal_conductivity_W_per_m_K": 0.81}, "ground_state": {"method": "r²SCAN", "program": "dft", "energy_above_hull_meV_per_atom": 0, "magnetic_order": "none"}, "run_times": {"this_property": ["r²SCAN relaxation in a fixed cell for the elastic constants, 3 runs (76 atoms, 3×3×3 k-mesh): from 27 s (1 step) to 7.1 min (6 steps) on 16 vCPUs (Intel Xeon), summing to 11 min."]}}